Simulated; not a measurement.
{"formula": "Zn5Al", "space_group": "Cmmm", "property": "optical response and colour of a metal", "method": {"name": "r²SCAN", "program": "dft", "known_error": "In our tests on 21 metals, its reflectance near 633 nm missed the measured one by 4 percentage points in the median, but by 19 to 28 in copper, TiN and AuAl₂, and in an earlier test by 38 in VN."}, "notes": ["The spectrum is that of independent particles, without local fields or spin–orbit coupling. The free electrons' damping isn't calculated, but taken as 0.1 eV. The transitions between bands are smeared by 0.1 eV, and their lifetimes, which would smooth peaks and dips, are left out.", "A reflectance is a flat surface's at normal incidence, and the colour is that of its mirror reflection in daylight. They and ε are means over polarisations. The film is free-standing and has that mean ε, and the sunlight is AM1.5G. The sphere is far smaller than the wavelength, and a value for a range is a mean over photon energy. The dip is the lowest clear local minimum from 390 to 750 nm, and its place is only rough.", "The lowest plasmon is taken as the first energy at which ε₁ rises through zero with an ε₂ under 2, or under 5 if that zero is sharp. The strongest peak of energy loss can lie far higher. Over 8 eV ε₁ often grazes zero, so the plasmon can be many eV wide, and another zero could have counted. Its energy hasn't been tested against measurement."], "values": {"unscreened_plasma_energy_of_free_electrons_eV": 11.42, "least_unscreened_plasma_energy_over_polarisations_eV": 11.09, "polarisation_of_plasmon_and_onset": "none, as they are those of the mean ε", "lowest_plasmon_eV": 12.84, "interband_onset_eV": null, "reflectance_percent": {"450 nm": 74, "550 nm": 83, "633 nm": 95, "650 nm": 96}, "permittivity_at_633_nm": {"ε1": -32, "ε2": 4.7}, "dip_in_reflectance": {"wavelength_nm": 510, "reflectance_percent": 73}, "interband_ε2": {"0.5 eV": 139, "0.75 eV": 32, "1 eV": 13, "1.25 eV": 6.7, "1.5 eV": 4.2, "2 eV": 3.0, "3 eV": 14, "5 eV": 1.6}, "plasmonic_quality_−ε1/ε2_at_633_nm": 6.9, "colour_CIELAB": {"L*": 94, "a*": 7, "b*": 7, "C*": 10}, "sunlight_absorbed_by_an_opaque_piece_percent": 9, "daylight_through_a_10_nm_film_percent": 26, "width_of_hyperbolic_range_eV": 0.0, "absorption_of_a_small_sphere_in_water_um2_per_um3": {"400 to 700 nm": 7.3, "700 to 1350 nm": 0.28}, "mean_interband_ε2_from_800_to_2500_nm": 26}, "structure": {"cell": {"a": 3.884, "b": 11.686, "c": 3.885}, "sites": [["Zn", "2a", 0, 0, 0], ["Zn", "4i", 0, 0.3325, 0], ["Zn", "4j", 0, 0.1675, 0.5], ["Al", "2c", 0.5, 0, 0.5]], "relaxed_in": "r²SCAN", "starting_structure": "a calculated one from the Alexandria database"}, "ground_state": {"method": "r²SCAN", "program": "dft", "energy_above_hull_meV_per_atom": 37, "magnetic_order": "none"}, "notes_on_the_results": {"notes": ["The free electrons' plasma energy is 11.42 eV (11.6 along a, 11.1 along b and 11.6 along c). With the transitions between bands, the lowest plasmon lies at 12.84 eV, where the mean ε₁ rises through zero and ε₂, with the free electrons' part, is 0.68.", "Up to 8 eV, the mean ε₂ of the transitions between bands has a local peak of 16 at 2.8 eV. It is already over 1 at 0.3 eV, the lowest energy that is looked at, so no onset is given. A clear window, in which it stays under 1 just above the plasmon, is looked for only where the plasmon lies under 5 eV.", "Between 0.5 and 5 eV, a small sphere of it in water absorbs with its most prominent peak at 2.37 eV, where its cross-section for each volume is 11 μm² per μm³ and ε is −13 + 13i for the polarisation that absorbs most. By 5 eV that cross-section has risen further, to 52. The sphere's plasmon needs ε₁ near −3.5 and a small ε₂."]}, "run_times": {"this_property": ["r²SCAN single point with independent-particle optics (6 atoms, 648 k-points, 324-point k-mesh for the optics, 63 bands, k·p interpolation between the k-points): 91 s on 4 vCPUs (Intel Xeon)."]}}